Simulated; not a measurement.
{"formula": "AgIn(SeO4)2", "space_group": "R-3", "property": "phonon spectrum", "method": {"name": "harmonic phonons by finite displacements in r²SCAN", "program": "Our DFT code for the forces and phonopy 4.13 for the interpolation, with our own scripts for the force constants and sums", "known_error": "In our tests of r²SCAN, 11 of 136 crystals with a measured structure had an imaginary mode, and in 7 crystals whose lowest mode was at 20i to 73i cm⁻¹, VASP's lay within 9 cm⁻¹ of it."}, "notes": ["The force constants are from frozen waves at 4 distinct wavevectors, on a superlattice that is at least 10 Å across.", "The LO–TO splitting is from Born charges and ε∞ found by perturbation theory in our DFT code with r²SCAN.", "The optical frequencies at Γ are without the shift of the longitudinal modes.", "The zone's boundary is listed only where a wave doubles the cell.", "The dispersion's lines are in the reciprocal axes of the conventional cell, and run from Γ up to the wave that doubles the primitive cell. A point with * is interpolated, which is least sure for the lowest branches, and can make a real mode imaginary. At ζ = 0 the longitudinal modes have their shift for that direction.", "A negative frequency is an imaginary one.", "Wavevectors q are in the reciprocal axes of the conventional cell.", "The remaining notes are on the crystal's structure and ground state.", "r²SCAN puts Cu's and Ag's filled d levels too high, so such a compound's gap is typically 0.8 to 1.5 eV too narrow, and can close."], "caution": "Some of these results are doubtful; see the notes after them.", "structure": {"cell": {"a": 5.011, "c": 22.029}, "sites": [["Ag", "3a", 0, 0, 0], ["In", "3b", 0, 0, 0.5], ["Se", "6c", 0, 0, 0.2508], ["O", "6c", 0, 0, 0.3241], ["O", "18f", -0.001, 0.3107, 0.225]], "relaxed_in": "r²SCAN", "starting_structure": "a calculated one from the Alexandria database"}, "values": {"has_imaginary_modes": true, "most_imaginary_frequency_cm-1": -28, "most_imaginary_at": "q = (0, 1/2, 1)", "highest_frequency_cm-1": 960, "optical_frequencies_at_gamma_cm-1": [-26, -26, 40, 82, 82, 122, 122, 155, 162, 175, 175, 184, 184, 309, 314, 318, 318, 345, 345, 389, 418, 439, 439, 450, 450, 806, 806, 827, 827, 838, 861, 921, 952], "highest_longitudinal_frequency_at_gamma_cm-1": 960, "frequencies_at_zone_boundary_cm-1": {"q = (0, 1/2, 1)": [-28, 10, 22, 43, 53, 84, 100, 101, 123, 129, 152, 163, 171, 173, 193, 209, 259, 304, 319, 341, 344, 352, 383, 396, 448, 460, 465, 470, 810, 829, 833, 842, 847, 897, 931, 931], "q = (0, 0, 3/2)": [-14, -14, 39, 39, 51, 52, 77, 77, 121, 121, 141, 147, 147, 188, 199, 199, 310, 312, 329, 329, 337, 337, 421, 439, 439, 439, 450, 450, 806, 806, 827, 827, 858, 862, 952, 960], "q = (1/2, 0, 1/2)": [10, 19, 20, 37, 67, 93, 104, 116, 121, 143, 144, 149, 151, 176, 193, 212, 258, 306, 326, 327, 347, 348, 391, 394, 449, 454, 457, 483, 810, 834, 836, 838, 850, 904, 924, 928]}, "dispersion_cm-1": {"(ζ, 0, 0)": {"ζ = 0": [-26, 0, 0, 0, 26, 40, 82, 92, 122, 122, 155, 162, 175, 175, 184, 215, 309, 313, 318, 326, 345, 345, 389, 418, 439, 439, 450, 486, 806, 806, 827, 838, 861, 899, 921, 952], "ζ = 3/4*": [-13, 15, 32, 46, 47, 78, 92, 97, 127, 133, 140, 149, 171, 172, 195, 201, 288, 300, 327, 333, 340, 349, 391, 407, 446, 449, 455, 481, 806, 824, 830, 839, 848, 884, 938, 944], "ζ = 3/2": [-28, 10, 22, 43, 53, 84, 100, 101, 123, 129, 152, 163, 171, 173, 193, 209, 259, 304, 319, 341, 344, 352, 383, 396, 448, 460, 465, 470, 810, 829, 833, 842, 847, 897, 931, 931]}, "(ζ, ζ, 0)": {"ζ = 0": [-26, 0, 0, 0, 26, 40, 82, 92, 122, 122, 155, 162, 175, 175, 184, 215, 309, 313, 318, 326, 345, 345, 389, 418, 439, 439, 450, 486, 806, 806, 827, 838, 861, 899, 921, 952], "ζ = 1/3*": [-28, 21, 25, 50, 57, 89, 92, 114, 127, 137, 145, 155, 169, 174, 192, 198, 282, 283, 321, 335, 345, 348, 390, 391, 451, 461, 464, 472, 827, 828, 832, 844, 844, 897, 926, 926], "ζ = 1/2": [-28, 10, 22, 43, 53, 84, 100, 101, 123, 129, 152, 163, 171, 173, 193, 209, 259, 304, 319, 341, 344, 352, 383, 396, 448, 460, 465, 470, 810, 829, 833, 842, 847, 897, 931, 931]}, "(0, 0, ζ)": {"ζ = 0": [-26, -26, 0, 0, 0, 59, 82, 82, 122, 122, 155, 175, 175, 183, 184, 184, 309, 314, 318, 318, 345, 345, 418, 439, 439, 441, 450, 450, 806, 806, 827, 827, 859, 861, 952, 960], "ζ = 3/4*": [-20, -20, 25, 25, 30, 58, 79, 79, 123, 123, 148, 158, 158, 186, 195, 195, 310, 313, 323, 323, 342, 342, 419, 439, 439, 440, 450, 450, 806, 806, 827, 827, 858, 862, 952, 960], "ζ = 3/2": [-14, -14, 39, 39, 51, 52, 77, 77, 121, 121, 141, 147, 147, 188, 199, 199, 310, 312, 329, 329, 337, 337, 421, 439, 439, 439, 450, 450, 806, 806, 827, 827, 858, 862, 952, 960]}}, "density_of_states": {"bin_width_cm-1": 50, "percent_of_modes": [9, 7, 11, 11, 2, 4, 12, 5, 4, 8, 0, 0, 0, 0, 0, 0, 13, 3, 6, 0], "percent_imaginary": 3.1}, "mean_frequency_cm-1": null, "zero_point_energy_meV_per_atom": null, "vibrational_entropy_J_per_K_mol_atoms": null, "isochoric_heat_capacity_J_per_K_mol_atoms": null}, "ground_state": {"method": "r²SCAN", "program": "our DFT code", "energy_above_hull_meV_per_atom": 27, "magnetic_order": "none"}, "notes_on_the_results": {"notes": ["There are imaginary modes at 3 of the 4 wavevectors that were calculated. The lowest calculated mode is 28i cm⁻¹ at q = (0, 1/2, 1). It has 48% of its kinetic energy on Ag, 24% on O, 15% on In and 14% on Se. So the crystal would distort at 0 K, unless zero-point motion prevents it. Heat can make such a structure stable, which harmonic phonons can't show.", "The sums over the modes don't count as values, since they need every mode to be real. With every imaginary mode, which is 3.1% of all, taken as a real one of the same size, the sums over the zone give a mean frequency of 367 cm⁻¹, a zero-point energy of 68.2 meV per atom, and at 298 K an entropy of 26.5 and a heat capacity of 18.6 J/(K·mol of atoms). The lowest gap in the spectrum runs from 215 to 258 cm⁻¹."]}, "run_times": {"this_property": ["Our DFT code, r²SCAN single point (12 atoms, 200 k-points): 13 s on 4 vCPUs (Intel Xeon).", "Our DFT code, r²SCAN single point, 59 runs: from 7 s (12 atoms, 200 k-points) to 40 s (24 atoms, 100 k-points) on 16 vCPUs, summing to 16 min.", "Our DFT code, r²SCAN DFPT permittivity and Born charges with their ground state (12 atoms, 81 k-points, further k-points of its own for the field's response): 14 s on 16 vCPUs (AMD EPYC).", "phonopy, phonon spectrum and thermal properties from given force constants (12 atoms): 7 s on 4 vCPUs (AMD EPYC).", "phonopy, phonon density of states from given force constants (12 atoms): 3 s on 4 vCPUs (AMD EPYC).", "phonopy, phonon dispersion from given force constants (12 atoms): 2 s on 4 vCPUs (AMD EPYC).", "Together these used 4.3 vCPU-hours."]}}